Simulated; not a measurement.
{"material": "amorphous Sn₅₃Zn₄₇ oxide", "family": "amorphous oxide semiconductors", "design": {"base": "Zn", "second": "Sn", "second_percent": 53, "third": null, "third_percent": 0, "fourth": null, "fourth_percent": 0}, "nominal_atomic_percent": {"O": 60.47, "Sn": 20.95, "Zn": 18.58}, "method": "One cell of this glass, which learned potentials quenched from the melt and DFT then relaxed. One cell's values scatter about the glass's. Springs kept the hot anions from pairing. So fast a quench leaves more disorder than a real glass has, and the composition may really crystallise or unmix. VASP then calculated the cells in r²SCAN+rVV10 at one k-point, without spin. A cell counts as relaxed if no force is over 0.15 eV/Å. A learned potential proposes how the ions follow a strain or a field, and directions in which it slides are pinned. That can leave one cell's modulus a fifth too high. The moduli are Voigt's averages, an upper bound. Neighbours are counted within 1.32 times the cation's usual distance to its three nearest anions, and their means are over the cations. The mean bond length averages each kind of bond's median. The formation energy is from the elements' crystals and molecules, whose runs had their own cutoff and k-meshes, with no correction. The electrons' responses are plain r²SCAN's. ε∞ is from our DFT code, by perturbation theory on a 3×3×3 mesh, with the cells as VASP had relaxed them. The ions' part of κ is VASP's, with Born charges from a finite field at one k-point. The spectrum is VASP's, of independent electrons on a 3×3×3 mesh, with the empty bands raised by HSE06's shift. Tauc's line is fitted where α is 30,000 to 200,000 per cm, and no gap is given where it ends well below the cells' lowest transitions. The index is at 633 nm, from our DFT code's ε∞, with that spectrum's dispersion.", "check_against_measurements": {"summary": "Against measurements on dense films and bulk glasses of oxides and oxynitrides, this method's mean error, and its root-mean-square error in a change, were: density 1% low and 5% (45 cases); Young's modulus 18% low and 21% (29 cases); index 1% high and 3% (34 cases); dielectric constant κ 3% low and 37% (76 cases); Tauc gap 13% low and 23% (31 cases, and 1 with no value). Over amorphous materials of all sorts, they were 1% high and 2% for 50 bond lengths, and 1% high and 13% for 53 coordination numbers. No formation energy or thermal conductivity was compared. Those cases had ε∞ from VASP's finite field at one k-point, so the index and κ with our DFT code's ε∞ haven't been compared with measurements.", "properties": {"density": {"bar": "met", "least_change_taken_as_resolved": "12%"}, "Young's modulus": {"bar": "missed, with an error in a change of 21% (23% among films), against a bar of 11% and 64% for predicting no change", "least_change_taken_as_resolved": "26%"}, "refractive index": {"bar": "missed, with an error in a change of 4.1% among films, against a bar of 3.5% and 19% for predicting no change", "least_change_taken_as_resolved": "7%"}, "dielectric constant κ": {"bar": "missed, with an error in a change of 37% (45% among films), against a bar of 15% and 90% for predicting no change", "least_change_taken_as_resolved": "57%"}, "mean bond length": {"bar": "missed, with an error in a change of 2.7% among films, against a bar of 2% and 22% for predicting no change", "least_change_taken_as_resolved": "4%"}, "mean coordination number": {"bar": "missed, with an error in a change of 13% (15% among films), against a bar of 10% and 69% for predicting no change", "least_change_taken_as_resolved": "17%"}}}, "atoms_in_the_cell": {"O": 60, "Sn": 21, "Zn": 18}, "density_g_per_cm3": 6.313, "youngs_modulus_gpa": 111.084, "mean_coordination": 5.308, "mean_bond_length_angstrom": 2.045, "formation_energy_ev_per_atom": -1.674, "static_dielectric_constant": 15.01, "refractive_index": 2.143, "bulk_modulus_gpa": 102.669, "shear_modulus_gpa": 42.088, "electronic_dielectric_constant": 4.344, "hse06_gap_between_levels_at_gamma_ev": 2.22, "failures": [], "structure_from_the_learned_potential": {"cubic_cell_side_angstrom": 10.698, "positions_angstrom": {"O": [[6.077, 2.116, 4.359], [10.269, 10.42, 6.826], [9.706, 2.179, 5.758], [0.359, 7.136, 2.507], [8.212, 5.44, 8.807], [5.682, 7.988, 8.791], [4.949, 0.08, 6.578], [8.097, 7.706, 2.946], [10.198, 7.026, 10.158], [0.189, 2.213, 8.31], [10.589, 4.708, 6.692], [6.192, 5.126, 2.131], [9.887, 1.807, 2.98], [2.426, 6.023, 3.413], [1.0, 0.717, 1.439], [7.072, 3.005, 10.109], [5.406, 10.096, 3.356], [4.047, 3.506, 2.08], [8.023, 10.522, 3.924], [9.009, 0.787, 9.547], [10.178, 9.263, 0.978], [0.856, 4.953, 9.3], [1.504, 3.28, 3.164], [4.276, 2.775, 10.129], [3.43, 10.575, 0.52], [3.084, 0.988, 3.266], [4.861, 4.733, 4.696], [5.559, 7.381, 3.738], [9.869, 3.132, 0.254], [2.397, 4.346, 5.646], [9.154, 5.322, 1.261], [6.717, 8.227, 6.044], [1.637, 1.463, 5.753], [1.894, 2.655, 0.137], [8.033, 3.179, 7.357], [8.467, 8.691, 8.248], [0.343, 7.496, 5.381], [2.831, 3.279, 7.983], [1.163, 8.417, 7.751], [0.677, 10.36, 9.671], [4.908, 7.81, 0.995], [3.857, 7.01, 5.81], [3.125, 6.018, 8.563], [0.116, 10.335, 3.859], [2.482, 9.497, 5.43], [7.462, 2.974, 2.306], [3.197, 5.548, 0.47], [5.639, 5.47, 7.329], [9.779, 4.571, 3.933], [7.633, 0.357, 6.794], [7.761, 0.189, 1.32], [7.681, 7.527, 0.379], [5.463, 1.573, 1.314], [2.728, 0.434, 8.412], [7.435, 5.186, 5.136], [2.362, 7.93, 10.522], [5.438, 2.773, 7.495], [5.621, 5.234, 10.049], [2.552, 8.711, 2.513], [5.906, 0.232, 9.1]], "Sn": [[5.777, 3.657, 0.832], [6.704, 0.984, 2.833], [3.163, 4.219, 3.771], [4.327, 6.913, 9.952], [2.681, 4.203, 9.78], [1.123, 1.38, 3.61], [1.195, 3.184, 6.77], [8.982, 4.112, 5.758], [5.822, 6.421, 5.581], [9.383, 3.553, 2.239], [9.448, 7.411, 1.404], [6.613, 4.16, 8.498], [9.127, 1.411, 7.632], [0.271, 1.559, 10.292], [3.368, 1.73, 1.321], [9.728, 5.013, 10.019], [4.377, 1.43, 8.469], [6.394, 9.556, 7.6], [1.618, 9.615, 0.65], [6.487, 7.031, 1.929], [1.6, 10.399, 7.009]], "Zn": [[9.555, 9.488, 9.691], [2.103, 6.737, 1.576], [7.157, 1.01, 10.406], [3.604, 7.513, 3.898], [1.046, 8.683, 3.901], [6.251, 1.606, 6.136], [3.769, 4.931, 6.922], [2.146, 7.539, 6.329], [9.436, 10.61, 2.274], [1.258, 7.002, 9.155], [4.361, 9.499, 1.846], [6.443, 3.989, 3.825], [0.408, 5.963, 4.138], [7.495, 7.224, 9.186], [9.399, 0.319, 5.085], [6.981, 8.93, 4.205], [9.981, 8.36, 6.916], [4.034, 10.6, 4.758]]}}, "structure_relaxed_by_dft": {"cubic_cell_side_angstrom": 10.679, "positions_angstrom": {"O": [[6.048, 2.11, 4.346], [10.249, 10.406, 6.822], [9.726, 2.202, 5.762], [0.365, 7.106, 2.496], [8.201, 5.43, 8.78], [5.656, 7.984, 8.771], [4.936, 0.075, 6.565], [8.093, 7.693, 2.955], [10.168, 7.03, 10.134], [0.185, 2.214, 8.306], [10.553, 4.725, 6.721], [6.185, 5.115, 2.138], [9.868, 1.802, 2.98], [2.441, 6.035, 3.408], [1.018, 0.725, 1.446], [7.077, 3.011, 10.101], [5.396, 10.073, 3.347], [4.041, 3.508, 2.075], [8.004, 10.517, 3.925], [8.995, 0.78, 9.543], [10.177, 9.248, 0.99], [0.858, 4.947, 9.293], [1.502, 3.279, 3.125], [4.285, 2.793, 10.092], [3.431, 10.563, 0.507], [3.089, 0.999, 3.268], [4.84, 4.702, 4.726], [5.543, 7.362, 3.736], [9.865, 3.13, 0.261], [2.342, 4.351, 5.616], [9.142, 5.319, 1.26], [6.708, 8.217, 6.036], [1.648, 1.454, 5.735], [1.903, 2.638, 0.112], [8.02, 3.17, 7.351], [8.435, 8.678, 8.234], [0.314, 7.473, 5.368], [2.817, 3.249, 7.949], [1.154, 8.392, 7.726], [0.687, 10.335, 9.656], [4.905, 7.797, 0.991], [3.853, 7.007, 5.809], [3.129, 5.987, 8.532], [0.121, 10.317, 3.86], [2.477, 9.464, 5.399], [7.451, 2.957, 2.3], [3.193, 5.533, 0.469], [5.634, 5.466, 7.326], [9.77, 4.549, 3.94], [7.624, 0.357, 6.776], [7.742, 0.166, 1.317], [7.661, 7.52, 0.386], [5.448, 1.569, 1.3], [2.73, 0.399, 8.399], [7.422, 5.191, 5.122], [2.375, 7.919, 10.477], [5.431, 2.768, 7.483], [5.62, 5.237, 10.043], [2.534, 8.706, 2.487], [5.895, 0.233, 9.083]], "Sn": [[5.766, 3.654, 0.832], [6.685, 0.977, 2.823], [3.154, 4.224, 3.758], [4.311, 6.907, 9.928], [2.683, 4.194, 9.746], [1.125, 1.38, 3.602], [1.167, 3.173, 6.749], [8.962, 4.123, 5.765], [5.805, 6.414, 5.581], [9.364, 3.548, 2.237], [9.429, 7.404, 1.405], [6.599, 4.152, 8.489], [9.109, 1.405, 7.628], [0.266, 1.55, 10.278], [3.356, 1.73, 1.324], [9.709, 5.008, 9.998], [4.358, 1.429, 8.455], [6.387, 9.542, 7.587], [1.628, 9.592, 0.652], [6.476, 7.019, 1.937], [1.598, 10.363, 6.986]], "Zn": [[9.548, 9.454, 9.676], [2.098, 6.717, 1.562], [7.139, 1.006, 10.395], [3.595, 7.551, 3.899], [1.025, 8.654, 3.884], [6.242, 1.61, 6.12], [3.766, 4.889, 6.883], [2.128, 7.496, 6.308], [9.417, 10.587, 2.276], [1.253, 6.988, 9.123], [4.369, 9.485, 1.827], [6.424, 3.978, 3.823], [0.424, 5.935, 4.138], [7.464, 7.207, 9.175], [9.383, 0.332, 5.077], [6.981, 8.914, 4.206], [9.939, 8.334, 6.899], [4.03, 10.588, 4.75]]}}, "run_times": ["melt and quench on the learned potential PET-MAD-S 1.6, 6 runs (99 to 101 atoms): 5,002 to 11,891 s each on 4 vCPUs (AMD EPYC, Intel Xeon).", "r²SCAN response to a field in our DFT code, 4 runs (99 to 101 atoms): 26 to 30 s each on one H100."]}